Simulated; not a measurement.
{"formula": "Bi2Se3", "space_group": "R-3m", "property": "point defect", "of": {"defect": "Se vacancy", "site": ["Se", "6c", 0, 0, 0.2145]}, "method": {"name": "r²SCAN+rVV10 supercell at one k-point, searched from several starting structures in PBEsol, corrected for its size, and set against HSE06's band edges, with the energies of the states that are stable or nearly so from a larger supercell of 95 atoms", "program": "VASP 6.6.1, with our DFT code for the band edges and the permittivity, and pydefect 0.10.1 for the correction", "known_error": "Seven anion vacancies' levels were 0.6 eV from measured ones on average; formation energies were 0.5 eV off for Schottky and Frenkel pairs, nearly all in halides, and a like calculation of neutral oxygen vacancies was 0.8 eV off; those tests had no larger supercell."}, "notes": ["An element's sites are numbered in the order in which the structure lists them.", "The remaining notes are on the crystal's structure and ground state.", "Without spin–orbit coupling, the gap in r²SCAN+rVV10 of a compound of Pb, Bi or Po can be far wider than the real one, as it is in PbTe and Bi₂Te₃.", "With spin–orbit coupling a gap in r²SCAN+rVV10 is usually too narrow, so it needn't be nearer the real one than the gap without."], "caution": "Some of these results are doubtful; see the notes after them.", "values": {"host_band_gap_eV": 0.82, "stable_charges": [2, 0], "further_charges_may_be_stable": true, "transition_levels": [{"charges": "+2/0", "above_valence_band_eV": 0.53, "below_conduction_band_eV": 0.29}], "formation_energy_with_fermi_level_at_valence_band_top_eV": {"+2": -0.02, "+1": 0.6, "0": 1.04}, "formation_energy_with_fermi_level_in_mid_gap_eV": 0.8, "growth_for_these_energies": {"favours_the_defect": "most", "chemical_potentials_from_elements_at_0_K_eV": {"Se": -0.73}, "in_equilibrium_with": ["elemental Bi"]}, "opposite_growth": {"chemical_potentials_from_elements_at_0_K_eV": {"Se": 0.0}, "in_equilibrium_with": ["elemental Se"], "adds_to_formation_energy_eV": 0.73}, "capture_of_a_carrier": {"charge_before": 0, "captures": "hole", "zero_phonon_line_eV": 0.44, "relaxation_energy_eV": 0.33, "mean_phonon_energy_meV": 10, "huang_rhys_factor": 33.3, "classical_barrier_to_nonradiative_capture_eV": 0.01, "emission_peak_if_radiative_eV": null, "emission_width_at_300_K_eV": null}}, "structure": {"cell": {"a": 4.144, "c": 29.345}, "sites": [["Bi", "6c", 0, 0, 0.3992], ["Se", "3a", 0, 0, 0], ["Se", "6c", 0, 0, 0.2145]], "relaxed_in": "r²SCAN+rVV10", "starting_structure": "a measured one from the Crystallography Open Database"}, "ground_state": {"method": "r²SCAN+rVV10", "program": "our DFT code", "energy_above_hull_meV_per_atom": 0, "magnetic_order": "none"}, "notes_on_the_results": {"notes": ["Charges from +2 to 0 were calculated, in a supercell of 50 atoms whose images lie 11.0 Å apart. There, at one mean-value k-point, away from Γ, VASP relaxed 13 defect structures with PBEsol, and then, with r²SCAN+rVV10, the best at each charge that the defect held. A relaxation stops, often at its first step in the second functional, once it is predicted to gain under 4 meV more in the first or 8 meV in the second, and that gain is counted. One that runs out of steps may have up to 50 meV left. The size correction (after Kumagai and Oba) uses a static permittivity of 14 to 81 by axis. Each of two sites of Se had its own search through the charges. The numbers here are for the site Se2, on which the defect costs least in r²SCAN+rVV10, to within 0.1 eV, in mid-gap.", "Aligned by the mean electrostatic potential, HSE06's valence-band top lies 0.16 eV below r²SCAN+rVV10's, and its conduction-band bottom 0.06 eV above r²SCAN+rVV10's, whose gap is 0.61 eV with the supercell's settings. Spin–orbit coupling is left out, and may narrow that gap by up to about 1 eV. Unless it is said below, a deep level stays put while those edges move, so its depth changes by that edge's shift.", "With r²SCAN+rVV10, VASP also relaxed the states that are stable or nearly so in a larger supercell, of 95 atoms whose images lie 14.3 Å apart, and corrected them likewise. That changed their energies by +0.17 eV at +2, +0.04 eV at +1 and −0.05 eV at 0. The results include those changes, while the structures, the relaxation that follows a capture and any other state's energy are the first cell's. Counting from the valence-band top, the first cell alone gave (+2/0) at 0.64 eV. A still larger cell might move (+2/0) and the formation energy by up to as much again, either way.", "The level (+2/0) takes more than one electron at once, but there the charge +1 lies 0.09 eV higher, so near that a negative U isn't shown.", "At a charge of +2, its 3 nearest Bi (at first 2.85 Å away) move about 0.2 Å outwards. At a charge of 0, its 3 nearest Bi (at first 2.85 Å away) move about 0.15 Å inwards.", "At a charge of 0 the defect can capture a hole from the valence-band top, which frees 0.44 eV. The atoms then move, by 5.1 amu^½ Å in mass-weighted distance, and give 0.33 eV to phonons, so the emission peaks at 0.11 eV. Of that relaxation, 0.07 eV is the correction for the cell's size, mostly for the ions' polarisation beyond it. The motion and its forces are only those within the cell. By the forces that set off that motion, the phonons' mean energy is 10 meV, and so the Huang–Rhys factor is 33. That makes the band 0.13 eV wide at half its height in the cold, and 0.31 eV at 300 K. The two states' parabolas cross 0.01 eV up, which is the classical barrier to capture without light. Any error in HSE06's gap passes into these energies. This capture is at the level (+1/0), 0.44 eV above the valence-band top and 0.38 eV below the conduction-band bottom. That isn't among the levels above, since the state at a charge of +1 misses being stable by 0.09 eV where it comes nearest. In that state, with one unpaired electron and 54% of the atoms' spin on three Bi and one Se, its 3 nearest Bi (at first 2.85 Å away) move by under 0.05 Å on average. Stiff modes rule the phonons' mean energy, so the Huang–Rhys factor is a lower bound. By these energies so much of what the capture frees goes to phonons that it would hardly give light, so its peak and width are only for information. In our tests in GaN, this method's emission peaks were 0.15 to 0.9 eV too low.", "No run was made at a negative charge, since the search stops where PBEsol shows no level of the defect's own for more electrons, so such a state isn't ruled out.", "The levels on the other site are only for information, and are from r²SCAN+rVV10's energies in the first supercell, counted from HSE06's valence-band top. On Se1 it costs 0.32 eV more in mid-gap, and has (+2/0) at 0.67 eV.", "With the Fermi level less than 0.01 eV above the valence-band top its energy is below zero, so it would form until it had pushed the Fermi level back."]}, "run_times": {"this_property": ["Our DFT code, r²SCAN single point, 2 runs (5 atoms): 5 s (100 k-points) and 8 s (338 k-points) on 4 vCPUs (AMD EPYC).", "Our DFT code, r²SCAN single point with band energies, 3 runs (5 atoms): from 4 s (121 k-points, bands at 4 k-points) to 13 s (200 k-points, bands at 104 k-points) on 4 vCPUs (AMD EPYC), summing to 25 s.", "Our DFT code, HSE06 single point with band energies (5 atoms, 121 k-points, bands at 4 k-points): 66 s on 16 vCPUs (AMD EPYC).", "Our DFT code, r²SCAN DFPT Γ-point phonons, permittivity and Born charges with their ground state (5 atoms, 338 k-points, further k-points of its own for the field's response): 59 s on 16 vCPUs (AMD EPYC).", "pydefect, finite-size charge corrections, 15 runs: 2 to 3 s each on 4 vCPUs (AMD EPYC), summing to 40 s.", "Its runs, timed or not, include those on the perfect crystal, and any on an element, but not those behind its hull of competing phases."]}}